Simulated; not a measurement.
{"formula": "Ca4P6N12S", "space_group": "I-43m", "property": "spin–orbit splittings at the band edges", "method": {"name": "r²SCAN with spin–orbit coupling", "program": "dft", "known_error": "In our tests on 11 semiconductors with no atom heavier than tellurium, r²SCAN's split-off energies were typically 5% under the measured ones (in Carrier and Wei, arXiv:cond-mat/0403409), while its gaps are usually too narrow, and its spin splittings have had only one test against measurement (Sakano et al., arXiv:1205.3005)."}, "notes": ["The bands, and so the gap, were made self-consistent with spin–orbit coupling, with no atom moved.", "The remaining notes are on the crystal's structure and ground state.", "The gap in r²SCAN is typically 20 to 30% too narrow, by our tests."], "structure": {"cell": {"a": 8.662}, "sites": [["Ca", "8c", 0.1802, 0.1802, 0.1802], ["P", "12d", 0.25, 0.5, 0], ["N", "24g", 0.1503, 0.1503, 0.4497], ["S", "2a", 0, 0, 0]], "relaxed_in": "r²SCAN", "starting_structure": "a guess, made by putting other elements into another crystal's structure, and relaxing or resizing it with learned potentials"}, "values": {"r²SCAN_gap_without_the_coupling_eV": 4.71, "r²SCAN_gap_with_the_coupling_eV": 4.7, "valence_top_at": "H", "conduction_bottom_at": "Γ", "valence_split_off_energy_eV": 0.007, "valence_spin_splitting_meV": 0, "conduction_spin_splitting_meV": 0, "conduction_spin_splitting_coefficient_α_eV_Å": "under 0.05"}, "ground_state": {"method": "r²SCAN", "program": "dft", "energy_above_hull_meV_per_atom": 1, "magnetic_order": "none"}, "notes_on_the_results": {"notes": ["Without the coupling, the valence edge at H is a threefold level. With it, the edge there is fourfold, counting spins, and a twofold level lies 7.2 meV lower, which is the split-off energy.", "Without the coupling, the conduction edge isn't a threefold level that lies clear of the other bands, so it gets no split-off energy.", "Spins at the valence edge: the band's two branches lie within 1 meV of each other. At H the level is fourfold, or nearly, so no one linear coefficient describes it.", "Spins at the conduction edge: the band's two branches lie within 1 meV of each other. Near Γ they have no splitting that is linear in k, or one with a coefficient under 0.05 eV Å."]}, "run_times": {"this_property": ["r²SCAN+SOC single point with band energies (23 atoms, 3×3×3 k-mesh, with a search for the band edges over many further k-points): 40 s on 16 vCPUs (AMD EPYC)."]}}